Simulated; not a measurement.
{"step": "Si3H8* + F* → SiH3SiH2SiH2* + HF*", "face": "C54-TiSi₂(111)", "about": "Part of a network of reactions for the thermal atomic layer deposition of TiSi2 on itself. The slab was cut from the crystal at rev-vdW-DF2's lattice (a = 4.805, b = 8.267, c = 8.541 Å), and is 6.9 Å thick, with its lowest 42% of atoms held and Si outermost. In rev-vdW-DF2 it had the lowest surface energy of 26 endings of 9 low-index faces that aren't polar, each in its smallest cell, at chemical potentials midway between those of the film's equilibria with its two neighbouring solids. In rev-vdW-DF2's tests of this slab with Cl, CO and an adatom, a finer k-mesh than the energies' moved an energy of adsorption by up to 0.01 eV (1.1%), a wider cell (where the site was the same) by 0.006 eV (0.5%), and more held layers by 0.04 eV (3.5%), where the percentages are of those energies' mean size. The film is taken to be this form of the crystal, though it may grow in another, or be amorphous.", "method": "Plane-wave PAW DFT in our DFT code. rev-vdW-DF2 made the structures and vibrations, from starts that learned potentials proposed, and r²SCAN+rVV10, optB88-vdW and RPBE are single points on those structures. optB88-vdW is close kin to rev-vdW-DF2, so their agreement shows little, and RPBE has no dispersion, so it binds large fragments too weakly. A star marks what is adsorbed. Each fragment is alone in its cell on a clean face, where a film that grows is crowded and rough. Energies are electronic, with no zero-point energy unless they say so. The slab is Ti24Si48, with its lowest 30 atoms held, in a cell of 1.36 nm² by 25 Å, with a dipole correction. Its k-mesh is 2×2 shifted for structures and 3×3 for energies, which are extrapolated from a Gaussian smearing of 0.2 eV. Each energy had a search for lower electronic states. rev-vdW-DF2's also tested for a magnet, and the other methods have spin only where it found one. Wavenumbers are with the slab held still, so by the reduced mass the stretch of a bond to one of its atoms is too low, by up to about half where that atom is much the lighter. Reactants and products are each at their lowest found, and apart, from runs that aren't among those timed here. For a metal complex that any cycle doses, a whole silane, H2, O2, O3 and N2O, that is only among the forms in which it lands from the gas. Atoms count as bonded within 1.22 times the sum of their covalent radii plus 0.1 Å, and hollows of different stacking aren't told apart.", "search": "The learned potential PET-MAD began 18 scans and 40 guesses with the bonds half made, and refined the lowest, which it also tried at 24 other places. Another learned potential climbed from 32 copies of the lowest tops. DFT tried 2 of the lowest paths, and a lower one may exist. Moves between sites and conformers are taken to be faster than the step. One calculator jumped between all these structures, which is the likely cause of any warning on its trajectory's energy.", "known_errors": ["Against 15 barriers of small molecules on Ru, Rh, Ir and NiAl, derived from measurements (three are those of functionals that match molecular beams, one of them RPBE), the mean absolute error was 0.41 eV (46% of the mean size) in rev-vdW-DF2, 0.50 (55%) in r²SCAN+rVV10, 0.35 (39%) in optB88-vdW and 0.16 (18%) in RPBE. On average rev-vdW-DF2 put the 7 from the gas 0.56 eV (77%) too low, the 5 splittings on the surface 0.29 eV (31%) too low and the 3 recombinations 0.28 eV (22%) too high. In rev-vdW-DF2, 29 differences between them of over 0.2 eV (0.87 on average) were 58% off, and 86% had the right sign. So rev-vdW-DF2 missed our pass mark (0.2 eV and 25%, with differences under 50% off and 85% right in sign). RPBE met it. Trends between faces are barely tested. No measured case had a halogen, a precursor or a large ligand, or was on Mo or a silicide.", "A random 162 steps were searched again on PET-MAD alone, about three times as hard and from another seed. In rev-vdW-DF2 its top was over 0.1 eV lower (about 14% of a typical barrier) in 24, and that much higher in 11. Only 10 of the lower ones were converged saddles that lead to the products, and those were at most 0.5 eV lower.", "As a test of the program alone, VASP made r²SCAN+rVV10 single points on the same structures for 1099 steps of smaller fragments without spin. Its barriers differed from our DFT code's by a mean 0.004 eV (0.6% of their mean size), and by at most 0.03."], "outcome": "The top is a saddle that was converged on DFT's forces, with a negative curvature along its mode. DFT relaxations from its two sides gave the structures before and after it. Those could stop at 0.05 eV/Å, so either may be a shelf and no true minimum.", "top_above_the_reactants_eV": {"rev-vdW-DF2": 1.47, "r²SCAN+rVV10": 1.65, "optB88-vdW": 1.55, "RPBE": 1.52, "range": "0.18 eV, 12% of their mean size (0.18 eV without RPBE)"}, "reaction_energy_eV": {"rev-vdW-DF2": 0.77, "r²SCAN+rVV10": 0.79, "optB88-vdW": 0.9, "RPBE": 0.75, "range": "0.15 eV, 19% of their mean size (0.13 eV without RPBE)", "signs": "agree"}, "rates": {"about": "By transition-state theory, at kT/h over the highest in free energy of the top and the two sides, with no tunnelling, diffusion or count of equivalent paths. Where two fragments meet, a constant is per site, and is to be multiplied by both coverages. The adsorbate's atoms vibrate harmonically on a rigid slab, with imaginary modes and those under 50 cm⁻¹ raised to that, which understates the entropy of what is loosely bound.", "°C": [200, 300, 400], "forward": {"rev-vdW-DF2_zero_point_change_to_the_top_eV": -0.06, "rev-vdW-DF2_prefactor_over_the_top_at_300_°C_per_s": "3.8e+12", "log10_rate_constant_per_s": {"rev-vdW-DF2": [-2.5, 0.2, 2.0], "r²SCAN+rVV10": [-4.4, -1.4, 0.7], "optB88-vdW": [-3.4, -0.5, 1.4], "RPBE": [-3.1, -0.3, 1.6], "range": [1.9, 1.6, 1.3], "range_without_RPBE": [1.9, 1.6, 1.3]}}, "backward": {"rev-vdW-DF2_zero_point_change_to_the_top_eV": -0.07, "rev-vdW-DF2_prefactor_over_the_top_at_300_°C_per_s": "6.1e+11", "log10_rate_constant_per_s": {"rev-vdW-DF2": [5.1, 6.3, 7.1], "r²SCAN+rVV10": [3.5, 4.9, 5.9], "optB88-vdW": [5.6, 6.7, 7.4], "RPBE": [4.3, 5.6, 6.5], "range": [2.1, 1.8, 1.5], "range_without_RPBE": [2.1, 1.8, 1.5]}}}, "in_rev-vdW-DF2": {"apart": {"Si3H8*": "Si to 1 Si and 1 Ti; H to 1 Si and 1 Ti; H to 1 Ti", "F*": "F to 1 Si", "HF*": "no bond to the slab", "SiH3SiH2SiH2*": "Si to 1 Si and 1 Ti; Si to 1 Ti; H to 1 Si and 1 Ti"}, "along_the_path": {"before": {"eV_against_the_top_on_the_structures_mesh": -1.29, "parting_Si8–H11_Å": 1.58, "forming_H11–F12_Å": 2.58, "bonded": "Si to 2 Si and 1 Ti; H to 1 Ti (×2); Si to 1 Si and 1 Ti; F to 1 Si"}, "top": {"eV_against_the_top_on_the_structures_mesh": 0.0, "parting_Si8–H11_Å": 1.93, "forming_H11–F12_Å": 1.17, "bonded": "Si to 2 Si and 1 Ti; H to 1 Ti; Si to 1 Si and 1 Ti; F to 1 Si"}, "after": {"eV_against_the_top_on_the_structures_mesh": -0.56, "parting_Si8–H11_Å": 3.18, "forming_H11–F12_Å": 0.95, "bonded": "Si to 2 Si and 1 Ti (×2); H to 1 Ti"}}, "at_the_top": {"bonds_to_the_slab_Å": {"Si5–Si(s)": [2.44, 2.88], "Si5–Ti(s)": [2.73], "H7–Ti(s)": [1.91], "Si8–Si(s)": [2.42], "Si8–Ti(s)": [2.67], "F12–Si(s)": [2.0]}, "own_bonds_Å": {"Si1–H2": 1.49, "Si1–H3": 1.5, "Si1–H4": 1.5, "Si1–Si5": 2.37, "Si5–H6": 1.51, "Si5–H7": 1.62, "Si8–H9": 1.5, "Si8–H10": 1.5, "H11–F12": 1.17}, "bader_charge_e": -0.74, "bader_charges_e": {"Si1": 2.0, "Si5": 1.01, "Si8": 1.14, "F12": -0.76}, "work_function_eV": {"clean": 4.68, "with_it": 4.68}, "d_band_centre_of_the_bonded_atoms_when_clean_eV": 1.13, "largest_move_of_a_slab_atom_Å": 0.34, "wavenumbers_cm-1": "858i 52 63 94 118 126 135 161 181 238 253 289 413 444 463 470 486 524 533 551 662 716 776 841 901 908 914 964 1199 1389 2047 2073 2091 2129 2142 2169", "structure_Å": "Si1 0.00 0.00 3.15; H2 0.22 1.46 2.99; H3 1.30 -0.72 3.02; H4 -0.56 -0.25 4.52; Si5 -1.55 -0.92 1.61; H6 -2.58 -1.73 2.36; H7 -0.58 -2.05 0.96; Si8 -3.22 1.49 1.56; H9 -3.84 0.58 2.59; H10 -2.16 2.28 2.28; H11 -4.64 2.78 1.35; F12 -5.39 3.66 1.53; Ti(s) -0.96 -1.82 -0.90; Si(s) -2.22 0.38 -0.34; Si(s) 0.26 0.47 -0.13; Ti(s) -4.06 1.99 -0.92; Si(s) -5.30 4.24 -0.38"}}, "run_times": ["a search for a fragment's poses with the learned potential PET-MAD (83 atoms): 1,193 s on 16 vCPUs (AMD EPYC).", "a search for a step's saddles with the learned potential PET-MAD (84 atoms): 2,499 s on 16 vCPUs (AMD EPYC).", "rev-vdW-DF2 search for a saddle and its ends in our DFT code, with the learned potential PET-MAD choosing the steps (84 atoms): 559 s on 16 vCPUs (AMD EPYC).", "rev-vdW-DF2 relaxation of a slab in our DFT code (72 atoms): 25 s on 16 vCPUs (AMD EPYC).", "rev-vdW-DF2 single point on a slab in our DFT code, with a search for lower electronic states, 3 runs (72 to 84 atoms): 14 to 297 s each on 16 vCPUs (AMD EPYC).", "r²SCAN+rVV10 single point on a slab in our DFT code, with a search for lower electronic states, 2 runs (72 to 84 atoms): 85 to 137 s each on 16 vCPUs (AMD EPYC).", "optB88-vdW single point on a slab in our DFT code, with a search for lower electronic states, 2 runs (72 to 84 atoms): 27 to 48 s each on 16 vCPUs (AMD EPYC).", "RPBE single point on a slab in our DFT code, with a search for lower electronic states, 2 runs (72 to 84 atoms): 19 to 39 s each on 16 vCPUs (AMD EPYC).", "searches for saddles and their ends with a learned potential, and not DFT (84 atoms): 20 s on one shared H100.", "rev-vdW-DF2 force constants of an adsorbate by finite differences in our DFT code, 2 runs (84 atoms): 429 to 491 s each on 16 vCPUs (AMD EPYC)."]}